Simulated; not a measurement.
{"formula": "YSc2Cu4Ge2Si2", "space_group": "Immm", "property": "Bader charges", "method": {"name": "r²SCAN, with Bader's analysis of the density", "program": "our DFT code", "known_error": "In our tests on over 100 crystals, our DFT code's and VASP's mean charges of an element differed by 0.01 e in the median, and by about 0.3 e at most, in perchlorates, where our DFT code's match a calculation with all the electrons."}, "notes": ["A Bader charge is not an oxidation state: in a salt it's usually smaller, and in an alloy it also counts how the atoms share the space.", "Our own script averages the atoms' charges, and gives any maximum of the density on a bond between two like atoms of a non-metal or metalloid to those atoms.", "Electrons between the atoms, as in an electride, count as an atom's unless the density has a maximum there."], "structure": {"cell": {"a": 3.975, "b": 6.582, "c": 13.302}, "sites": [["Y", "2a", 0, 0, 0], ["Sc", "4j", 0.5, 0, 0.3725], ["Cu", "8l", 0, 0.3074, 0.3229], ["Ge", "4h", 0, 0.1869, 0.5], ["Si", "4i", 0, 0, 0.2209]], "relaxed_in": "r²SCAN", "starting_structure": "a calculated one from the Open Quantum Materials Database"}, "values": {"mean_charges_e": {"Y": 1.64, "Sc": 1.57, "Cu": -0.31, "Ge": -1.18, "Si": -0.59}, "mean_basin_volumes_Å3": {"Y": 15.0, "Sc": 11.0, "Cu": 14.2, "Ge": 22.6, "Si": 17.6}}, "ground_state": {"method": "r²SCAN", "program": "our DFT code", "energy_above_hull_meV_per_atom": 1, "magnetic_order": "none"}, "run_times": {"this_property": ["Our DFT code, r²SCAN single point with Bader charges (11 atoms, 540 k-points): 37 s on 4 vCPUs (AMD EPYC)."]}}